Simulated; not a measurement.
{"conductor": "Cu (fcc)", "boundary": "Σ29 (520)[001] symmetric tilt boundary", "disorientation_deg": 43.6, "series": ["The resistance of grain boundaries in Cu (fcc): symmetric tilt about [001]", "The resistance of the Σ29 (520)[001] symmetric tilt boundary in cubic conductors"], "method": "Landauer transmission at zero bias between two semi-infinite perfect crystals, from plane-wave PAW DFT in our DFT code, in r²SCAN, PBEsol and LAK (the meta-GGA of Lebeda, Aschebrock and Kümmel), all on one structure. The junction's potential comes from a slab of 144 atoms, with about 15 Å or more of each crystal, k-points that span 38 Å or more, a Gaussian smearing of 0.1 eV and no search for lower electronic states. The program then solved that slab again with Fermi–Dirac occupations at 300 K, on k-points that it chose for an error of 1% in the resistance (97 inequivalent ones in r²SCAN, where the table of runs counts the first run's). Each crystal's potential comes from a bulk run of its own. The plane waves fade out smoothly around 450 eV in r²SCAN, 360 eV in PBEsol and 570 eV in LAK. The conductance per area, G, is averaged over the electrons' energies at 300 K, with the atoms at rest, and is summed over 735 inequivalent k-points in r²SCAN, which the program refined. With G₁ and G₂ the perfect crystals' ballistic conductances, the specific resistance is 1/G − (1/G₁ + 1/G₂)/2, a formula that takes the arriving electrons' directions to be randomised. 1 fΩ m² is 10⁻¹⁵ Ω m².", "structure_found_by": "The clean boundary is flat, ordered and at 0 K. 2,737 trials on interatomic potentials, ranked by the learned potential PET-MAD, proposed its forms. r²SCAN relaxed the best in a periodic bicrystal, whose boundaries are about 12 Å apart, and this is the lowest that ended soundly, or the simplest that ties with it. It was then set between two perfect crystals at r²SCAN's lattice, which were held at the offset of that bicrystal's grains, and r²SCAN relaxed the 18 Å between them again, in a slab with about 7 Å or more of each.", "tests": "On 15 ordered grain boundaries in 11 conductors, 25 Å of each crystal in the slab changed the resistance by at most 0.5%. Relaxing a region about 10 Å thicker around each of those boundaries changed its resistance by at most 2%. As a second code, SIESTA with TBtrans repeated 200 of our smaller ordered boundaries in PBEsol, on the same structures and by the same formula. Of those, 95 had a guest, and 183 were drawn at random. It gave no result on 2 more. Our DFT code's whole resistance differed from SIESTA's by a median 1.3%, and by at most 20%.", "lab_check": "This method missed its lab check. As a share of what measured polycrystals show for each boundary crossed, which is itself uncertain by up to twofold, the median resistance of clean coincidence boundaries was about 90% in Al, 20% in Cu and 20% in Ni. Against less certain measurements it was about 50% in Au and 80% in Mo. Aluminium's coherent twin resisted 9 times as much as in its one measurement, in each of two programs. Earlier studies by this method missed too, as real boundaries in bulk metals resisted more than the calculated ones.", "results": {"r²SCAN": {"specific_resistance_fOhm_m2": 0.147, "conductance_per_fOhm_m2": 0.9835, "perfect_crystal's_ballistic_conductance_per_fOhm_m2": 1.15, "percent_of_channels_reflected": 14.5, "program's_estimate_of_the_k_sum's_error_in_the_conductance_percent": 0.5}, "PBEsol": {"specific_resistance_fOhm_m2": 0.147, "conductance_per_fOhm_m2": 0.9861, "perfect_crystal's_ballistic_conductance_per_fOhm_m2": 1.15, "percent_of_channels_reflected": 14.4, "program's_estimate_of_the_k_sum's_error_in_the_conductance_percent": 0.4}, "LAK": {"specific_resistance_fOhm_m2": 0.151, "conductance_per_fOhm_m2": 0.9774, "perfect_crystal's_ballistic_conductance_per_fOhm_m2": 1.15, "percent_of_channels_reflected": 14.8, "program's_estimate_of_the_k_sum's_error_in_the_conductance_percent": 0.5}}, "range_across_methods_as_percent_of_their_mean": 3.2, "resistivity_that_one_such_boundary_across_a_line_every_10_nm_would_add_uOhm_cm": {"r²SCAN": 1.47, "PBEsol": 1.47, "LAK": 1.51}, "the_boundary": {"about": "In r²SCAN, for the clean boundary in the periodic bicrystal. A bond joins atoms within 3.05 Å. An atom is disturbed if its neighbours lie, as a root mean square, over a tenth of the shortest bond from their places in either grain.", "lattice_constants_A": [3.576, 3.576, 3.576], "energy_J_m2": 1.059, "excess_volume_A3_per_A2": 0.29, "repeat's_area_A2": 34.4, "the_boundary's_plane_is": "a mirror", "disturbed_atoms_per_nm2": 29.0, "net_bonds_missing_per_nm2": 8.7, "shortest_distances_A": {"bicrystal": {"Cu–Cu": 2.3}, "bulk": {"Cu–Cu": 2.53}}}, "its_electrons": {"method": "r²SCAN", "percent_reflected_at_0.15_eV_below_the_Fermi_level_at_it_and_0.15_eV_above": [14, 14, 16], "least_and_most_Bader_charge_e": {"between_the_crystals": {"Cu": [-0.13, 0.13]}, "in_the_lower_crystal": {"Cu": 0.0}}}, "structure": {"repeat_in_the_plane_A": [[3.5757, 0.0, 0.0], [1.7878, 9.6277, 0.0]], "lower_crystal": {"fills_the_heights_below_A": 2.8, "vectors_A": [[-3.5757, 0.0, 0.0], [-1.7878, -9.6277, 0.0], [1.7878, 3.9839, 0.332]], "atoms_A": [["Cu", 2.682, 4.814, 5.954]]}, "atoms_between_A": [["Cu", 4.47, 7.474, 2.955], ["Cu", 0.894, 1.825, 3.301], ["Cu", 2.682, 5.806, 3.621], ["Cu", 2.682, 0.169, 3.963], ["Cu", 0.894, 4.137, 4.302], ["Cu", 2.682, 8.139, 4.614], ["Cu", 2.682, 2.476, 4.979], ["Cu", 4.47, 6.478, 5.263], ["Cu", 0.894, 0.823, 5.639], ["Cu", 2.682, 4.802, 5.941], ["Cu", 4.47, 8.803, 6.283], ["Cu", 0.894, 3.125, 6.646], ["Cu", 2.682, 7.151, 6.919], ["Cu", 2.682, 1.464, 7.337], ["Cu", 4.47, 5.488, 7.554], ["Cu", 2.682, 9.46, 7.985], ["Cu", 2.682, 3.783, 8.258], ["Cu", 4.47, 7.828, 8.581], ["Cu", 0.894, 2.106, 9.027], ["Cu", 2.682, 6.136, 9.214], ["Cu", 2.682, 0.477, 9.72], ["Cu", 0.894, 4.508, 9.8], ["Cu", 2.682, 8.458, 10.323], ["Cu", 2.682, 2.756, 10.599], ["Cu", 4.47, 6.752, 10.758], ["Cu", 0.894, 1.115, 11.908], ["Cu", 2.682, 5.301, 11.908], ["Cu", 4.47, 8.985, 11.908], ["Cu", 0.894, 3.588, 11.908], ["Cu", 4.47, 6.752, 13.058], ["Cu", 2.682, 2.756, 13.217], ["Cu", 2.682, 8.458, 13.493], ["Cu", 0.894, 4.508, 14.016], ["Cu", 2.682, 0.477, 14.096], ["Cu", 2.682, 6.136, 14.603], ["Cu", 0.894, 2.106, 14.789], ["Cu", 4.47, 7.828, 15.235], ["Cu", 2.682, 3.783, 15.558], ["Cu", 2.682, 9.46, 15.831], ["Cu", 4.47, 5.488, 16.263], ["Cu", 2.682, 1.464, 16.479], ["Cu", 2.682, 7.151, 16.897], ["Cu", 0.894, 3.125, 17.17], ["Cu", 4.47, 8.803, 17.533], ["Cu", 2.682, 4.802, 17.876], ["Cu", 0.894, 0.823, 18.177], ["Cu", 4.47, 6.478, 18.553], ["Cu", 2.682, 2.476, 18.837], ["Cu", 2.682, 8.139, 19.202], ["Cu", 0.894, 4.137, 19.514], ["Cu", 2.682, 0.169, 19.853], ["Cu", 2.682, 5.806, 20.195], ["Cu", 0.894, 1.825, 20.515], ["Cu", 4.47, 7.474, 20.861]], "upper_crystal": {"fills_the_heights_above_A": 21.016, "vectors_A": [[3.5757, 0.0, 0.0], [1.7878, 9.6277, 0.0], [-1.7878, -3.9839, 0.332]], "atoms_A": [["Cu", 2.682, 4.814, 17.862]]}}, "run_times": ["r²SCAN relaxation between two leads, in our DFT code (96 atoms): 11 s on one H200.", "r²SCAN transmission in our DFT code (144 atoms): 215 s on one H100.", "PBEsol transmission in our DFT code (144 atoms): 162 s on one H200.", "LAK transmission in our DFT code (144 atoms): 288 s on one H100."]}